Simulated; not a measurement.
{"material": "amorphous Sb₂₁Te₅₄.₅Se₂₄.₅", "family": "chalcogenide glasses", "design": {"Ge": 0, "As": 0, "Sb": 21, "Si": 0, "Ga": 0, "chalcogens": {"Te": 69, "Se": 31}}, "nominal_atomic_percent": {"Sb": 21, "Te": 54.51, "Se": 24.49}, "method": "One small cell of this glass, which a learned potential quenched from the melt. r²SCAN-D3 in the DFT code relaxed the atoms without spin, in a cell whose volume the potential had set, and HSE06 was run on the result. A gap lies between a cell's highest filled and lowest empty levels at Γ. The gap without tail states leaves about four orbitals per hundred atoms out of each band. The formation energy is from the elements' crystals, with no correction. The quench is many orders of magnitude faster than any real melt's, and the glass has no hydrogen or pores, so a deposited film may be denser or lighter. This composition may crystallise or unmix when it is really melted. In tests r²SCAN-D3 lowered the potential's resting cells by 20 to 75 meV/atom, so the potential's structures are approximate. No glass with Sb and without Ge was compared with measurements. In such selenides this potential has given Sb four Se at 2.72 Å, where measured Ge–Ga–Sb–Se glasses have three at 2.58 Å, so this network may be its artefact.", "check_against_measurements": "None of these values has been checked against measurements.", "atoms_in_the_cell": {"Sb": 16, "Se": 19, "Te": 42}, "shows_crystalline_order": false, "formation_energy_ev_per_atom": -0.014, "r2scan_gap_ev": 0.301, "r2scan_gap_without_tail_states_ev": 0.917, "hse06_gap_ev": 0.43, "hse06_gap_without_tail_states_ev": 1.204, "relaxation": {"converged": true, "steps": 31, "energy_change_ev": -3.263, "largest_force_left_ev_per_angstrom": 0.062}, "structure_from_the_learned_potential": {"cubic_cell_side_angstrom": 13.728, "positions_angstrom": {"Sb": [[5.726, 7.323, 1.539], [8.209, 8.004, 5.111], [5.773, 5.67, 10.613], [6.865, 4.392, 6.663], [2.439, 0.095, 10.146], [12.987, 3.081, 12.158], [3.039, 3.672, 8.507], [12.883, 3.09, 2.168], [11.846, 8.788, 3.94], [13.701, 10.833, 8.19], [6.764, 10.866, 0.094], [11.107, 8.071, 7.654], [9.752, 0.055, 13.348], [2.307, 5.415, 12.372], [9.344, 5.944, 2.051], [0.493, 1.683, 6.819]], "Se": [[4.341, 5.122, 5.988], [0.442, 4.019, 7.93], [12.708, 0.433, 1.776], [8.661, 11.713, 12.204], [7.402, 5.857, 3.899], [3.687, 5.761, 1.924], [7.093, 12.259, 2.296], [3.05, 1.25, 7.318], [1.076, 3.053, 0.285], [10.698, 6.771, 5.285], [13.41, 5.58, 11.658], [2.334, 2.632, 10.818], [4.903, 4.299, 12.604], [7.52, 5.886, 0.238], [1.982, 10.519, 9.909], [11.067, 3.387, 0.2], [4.857, 8.251, 12.909], [4.77, 12.35, 12.957], [1.614, 13.236, 12.637]], "Te": [[9.444, 2.042, 10.533], [6.829, 1.753, 4.357], [13.254, 0.208, 9.236], [9.327, 5.502, 11.24], [10.892, 10.587, 6.062], [9.606, 12.475, 2.244], [3.87, 10.811, 8.2], [9.553, 8.847, 2.231], [11.203, 5.208, 9.157], [8.978, 8.292, 11.305], [4.922, 9.022, 4.528], [13.395, 13.067, 4.022], [8.71, 2.483, 2.399], [2.89, 13.621, 2.998], [9.941, 3.039, 7.856], [9.082, 13.199, 9.443], [10.975, 2.985, 4.705], [3.967, 7.576, 6.773], [7.944, 10.396, 8.284], [2.983, 11.142, 1.639], [5.385, 0.119, 10.99], [2.284, 9.253, 3.523], [0.845, 5.613, 4.656], [7.572, 6.922, 7.743], [2.321, 8.198, 13.246], [12.743, 10.848, 0.816], [11.522, 9.208, 10.795], [11.082, 0.262, 5.405], [13.319, 6.279, 2.309], [8.103, 0.455, 6.912], [1.72, 11.764, 6.182], [6.622, 11.856, 6.291], [1.58, 2.999, 4.095], [5.853, 9.756, 10.004], [7.477, 1.734, 13.64], [4.97, 3.598, 2.815], [12.987, 12.436, 12.155], [6.067, 3.176, 9.19], [4.242, 1.536, 1.156], [12.596, 8.38, 13.336], [3.119, 6.514, 9.766], [0.17, 8.045, 7.372]]}}, "structure_relaxed_by_dft": {"cubic_cell_side_angstrom": 13.728, "positions_angstrom": {"Sb": [[5.958, 7.185, 1.43], [8.436, 8.434, 4.809], [5.7, 5.819, 10.254], [7.056, 4.653, 6.635], [2.293, 0.006, 10.365], [13.077, 2.978, 12.066], [3.028, 3.478, 8.377], [12.707, 3.254, 1.964], [12.664, 8.535, 4.408], [13.481, 11.017, 8.306], [6.545, 10.892, 0.75], [10.955, 8.038, 7.733], [9.437, 0.007, 13.171], [2.64, 5.746, 12.512], [9.485, 5.961, 2.114], [0.693, 0.978, 6.714]], "Se": [[4.589, 5.387, 5.888], [0.275, 3.577, 7.75], [12.285, 0.606, 1.49], [8.377, 11.407, 12.723], [7.543, 6.023, 3.897], [3.679, 5.843, 1.697], [7.032, 12.625, 2.631], [3.201, 0.959, 7.362], [1.003, 3.328, 0.298], [10.692, 6.937, 5.305], [13.231, 5.496, 11.219], [2.327, 2.606, 10.771], [4.942, 4.57, 12.382], [7.598, 5.473, 0.365], [1.879, 10.464, 9.789], [10.971, 3.41, 13.671], [5.64, 8.212, 12.656], [4.717, 12.352, 13.163], [1.337, 13.539, 12.851]], "Te": [[9.913, 2.231, 10.271], [6.459, 1.989, 5.036], [13.317, 0.073, 9.317], [9.165, 5.602, 11.299], [10.514, 10.598, 6.177], [9.534, 13.126, 2.232], [3.702, 10.936, 7.926], [9.533, 8.799, 2.046], [11.311, 5.351, 9.504], [9.044, 8.403, 11.528], [5.046, 9.343, 4.573], [13.282, 13.14, 3.512], [8.257, 2.668, 3.056], [2.903, 13.418, 2.974], [10.019, 3.001, 7.569], [9.449, 13.305, 9.599], [10.595, 2.798, 4.485], [4.198, 7.875, 6.782], [7.755, 10.571, 8.515], [2.808, 10.93, 1.421], [5.905, 13.652, 11.274], [2.531, 8.967, 3.3], [0.396, 4.738, 5.35], [7.809, 7.355, 7.653], [3.124, 8.633, 12.82], [12.411, 10.542, 0.843], [11.701, 8.973, 11.053], [11.008, 13.497, 5.302], [0.005, 6.505, 2.702], [8.345, 0.579, 7.039], [1.153, 11.661, 6.007], [6.621, 11.807, 6.364], [1.297, 2.441, 4.005], [5.46, 10.524, 10.123], [7.173, 1.775, 12.938], [4.539, 3.565, 2.835], [13.099, 11.974, 12.272], [6.101, 3.234, 8.974], [4.562, 1.286, 1.244], [12.884, 8.021, 13.454], [2.93, 6.389, 9.663], [0.132, 7.952, 6.989]]}}, "run_times": ["a learned potential's quench at 0.5 K/ps in LAMMPS, 4 melts to a run, 4 runs (400 atoms): 4,417 to 4,743 s each on 4 vCPUs (Intel Xeon).", "a learned potential's quench of 6 small cells in LAMMPS (77 atoms): 227 s on 4 vCPUs (AMD EPYC).", "r²SCAN-D3 relaxation, 6 runs (77 to 83 atoms): 301 to 667 s each on 16 vCPUs (AMD EPYC, Intel Xeon).", "r²SCAN-D3 single point, 6 runs (77 to 83 atoms): 9 to 18 s each on 16 vCPUs (AMD EPYC, Intel Xeon).", "HSE06 single point, 6 runs (77 to 83 atoms): 32 to 71 s each on 16 vCPUs (AMD EPYC, Intel Xeon)."]}